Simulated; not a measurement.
{"formula": "Na2CdZrS4", "space_group": "P2/m", "property": "orbital make-up of the electronic states", "method": {"name": "r²SCAN, with Löwdin's projections of the states", "program": "our DFT code", "known_error": "In our tests on 61 crystals, our DFT code and VASP agreed within 0.05 eV on a centre and 1 point on a share nine times in ten, but another choice of orbitals often changes a share by 10 to 60% of itself, and typically moves a centre by 0.1 eV, or by 0.3 for an early metal's d and 0.7 for a metal's p."}, "notes": ["Our DFT code projects the states on free atoms' orbitals, made orthogonal by Löwdin's method, and our own script averages over energy, so counts and shares are approximate.", "A shell's centre is the mean energy of the middle 80% of its filled states, over all its element's atoms, and its marks are the means around their 10% and 90% points. Its count includes its share of the bonds, so a formally empty shell has one too.", "In our tests against measurement (in arXiv:1505.05245 and arXiv:2007.11150), r²SCAN put the d states of Zn and Cd 1.6 to 3.2 eV too high.", "Energies are from the valence-band top, and states are counted down to −17 eV. A shell may have gaps between its marks, so its centre is a mean and needn't be a level. Weight in a distant band can pull a mark far out, and the centre too.", "The shares of the highest filled and the lowest empty state are means over any states that are degenerate with them. Those within 0.3 eV can differ, since a flatter band nearby can outweigh that state.", "The rest of the states lies in shells that aren't named, such as most elements' outer s, or in no orbital, as between the atoms. Most metals' empty p shells aren't projected on, so their neighbours' counts and shares take in part of that weight.", "The remaining notes are on the crystal's structure and ground state.", "The gap in r²SCAN is typically 20 to 30% too narrow, by our tests."], "structure": {"cell": {"a": 6.728, "b": 3.809, "c": 6.956, "beta": 109.37}, "sites": [["Na", "1a", 0, 0, 0], ["Na", "1e", 0.5, 0.5, 0], ["Cd", "1f", 0, 0.5, 0.5], ["Zr", "1g", 0.5, 0, 0.5], ["S", "2m", 0.2534, 0, 0.7166], ["S", "2n", 0.2773, 0.5, 0.2737]], "relaxed_in": "r²SCAN", "starting_structure": "a calculated one from the Alexandria database"}, "values": {"filled_shells": {"Cd 4d": {"electrons_per_atom": 10.0, "centre_eV": -7.72, "lower_mark_eV": -7.9, "upper_mark_eV": -7.5}, "Zr 4d": {"electrons_per_atom": 2.5, "centre_eV": null, "lower_mark_eV": null, "upper_mark_eV": -1.6}, "S 3p": {"electrons_per_atom": 5.0, "centre_eV": -2.26, "lower_mark_eV": -3.9, "upper_mark_eV": -0.7}}, "shares_within_0.3_eV_of_the_valence_band_top_percent": {"S 3p": 92, "Cd 4d": 4, "Zr 4d": 3, "the rest": 2}, "shares_within_0.3_eV_of_the_conduction_band_bottom_percent": {"Zr 4d": 79, "S 3p": 12, "the rest": 10}, "shares_of_the_highest_filled_state_percent": {"S 3p": 95, "Cd 4d": 4, "the rest": 1}, "shares_of_the_lowest_empty_state_percent": {"Zr 4d": 82, "S 3p": 7, "the rest": 11}}, "ground_state": {"method": "r²SCAN", "program": "our DFT code", "energy_above_hull_meV_per_atom": 44, "magnetic_order": "none"}, "notes_on_the_results": {"notes": ["Part of Zr 4d lies far down, among the s bands, which pull its lower mark down to −10.2 eV, and can pull its centre too, which comes out at −3.58 eV, so neither is given as a value."]}, "run_times": {"this_property": ["Our DFT code, r²SCAN single point with density of states (8 atoms, 112 k-points, 1,215-point k-mesh for the density of states): 15 s on 16 vCPUs (Intel Xeon)."]}}